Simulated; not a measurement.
{"formula": "YPtAg2", "space_group": "I4/mmm", "property": "plasma frequency and Fermi velocity", "method": {"name": "r²SCAN", "program": "The DFT code and BoltzTraP2 26.3.1", "known_error": "In our tests on 28 metals, its plasma frequencies missed the measured ones by 13% in the median and were mostly too high, most of all in the magnets Fe and FeSn, at 1.7 and 2.6 times the measured."}, "notes": ["BoltzTraP2 interpolated the bands from 264 irreducible k-points. The sums over the Fermi surface are at 300 K, without spin–orbit coupling. The plasma frequency is Drude's, unscreened. All electrons are taken to have one mean free path λ, which isn't calculated. Correlations that make electrons heavier are left out."], "structure": {"cell": {"a": 4.05, "c": 9.191}, "sites": [["Y", "2a", 0, 0, 0], ["Pt", "2b", 0, 0, 0.5], ["Ag", "4d", 0, 0.5, 0.25]], "relaxed_in": "r²SCAN", "starting_structure": "a calculated one from the Alexandria database"}, "values": {"plasma_frequency_eV": 4.83, "rms_fermi_velocity_1e5_m_per_s": 7.48, "resistivity_times_mean_free_path_1e-16_ohm_m2": 17.3, "lowest_plasma_frequency_eV": 4.52, "highest_plasma_frequency_eV": 4.97, "resistivity_times_mean_free_path_along_best_axis_1e-16_ohm_m2": 16.9, "resistivity_times_mean_free_path_along_worst_axis_1e-16_ohm_m2": 18.1}, "ground_state": {"method": "r²SCAN", "program": "dft", "energy_above_hull_meV_per_atom": 85, "magnetic_order": "none"}, "notes_on_the_results": {"notes": ["The plasma frequency is 4.97 eV in the ab plane and 4.52 along c, with a root mean square of 4.83. On their own k-mesh, these sums have 0.30 states per eV and atom at the Fermi level.", "The resistivity times λ is 16.9 × 10⁻¹⁶ Ω m² in the ab plane and 18.1 along c, with a harmonic mean of 17.3."]}, "run_times": {"this_property": ["r²SCAN single point with band energies, 3 runs (4 atoms, 600 k-points): from 8 s (bands at 100 k-points) to 15 s (bands at 320 k-points) on 4 vCPUs (AMD EPYC), summing to 34 s.", "BoltzTraP2, band interpolation and Boltzmann transport, 2 runs (4 atoms, 3 bands): 7 s (264 irreducible k-points) and 8 s (100 irreducible k-points) on 4 vCPUs (AMD EPYC).", "Together these used 3.3 vCPU-minutes."]}}